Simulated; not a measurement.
{"formula": "Hf3In4", "space_group": "P4/mbm", "property": "Bader charges", "method": {"name": "r²SCAN, with Bader's analysis of the density", "program": "our DFT code", "known_error": "In our tests on over 100 crystals, our DFT code's and VASP's mean charges of an element differed by 0.01 e in the median, and by about 0.3 e at most, in perchlorates, where our DFT code's match a calculation with all the electrons."}, "notes": ["Sites are numbered by element in the order of the structure's list, and are given only where an element's atoms differ by 0.05 e or more.", "A Bader charge is not an oxidation state: in a salt it's usually smaller, and in an alloy it also counts how the atoms share the space.", "Our own script averages the atoms' charges, and gives any maximum of the density on a bond between two like atoms of a non-metal or metalloid to those atoms.", "Electrons between the atoms, as in an electride, count as an atom's unless the density has a maximum there.", "The values leave out spin–orbit coupling."], "structure": {"cell": {"a": 10.217, "c": 3.114}, "sites": [["Hf", "2c", 0, 0.5, 0.5], ["Hf", "4g", 0.1899, 0.6899, 0], ["In", "8j", 0.0481, 0.2061, 0.5]], "relaxed_in": "r²SCAN", "starting_structure": "a calculated one from the Materials Project"}, "values": {"mean_charges_e": {"Hf": 0.75, "In": -0.57}, "charges_of_unlike_sites_e": {"Hf1": 0.6, "Hf2": 0.83}, "mean_basin_volumes_Å3": {"Hf": 19.3, "In": 26.2}}, "ground_state": {"method": "r²SCAN", "program": "our DFT code", "energy_above_hull_meV_per_atom": 132, "magnetic_order": "none"}, "run_times": {"this_property": ["Our DFT code, r²SCAN single point with Bader charges (14 atoms, 288 k-points): 57 s on 4 vCPUs (AMD EPYC)."]}}